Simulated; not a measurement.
{"formula": "BiMgO(PO4)", "space_group": "P2_1/c", "property": "relaxed structure and formation energy", "method": {"name": "r²SCAN", "program": "dft", "known_error": "On oxides and halides in our tests, it missed measured formation enthalpies by 0.07 eV per atom and volumes by 1% on average. Its competing phases and elements may have used one too. Put on one zero, their energies agreed within 0.13 meV per atom in nine of ten, but about one magnetic run in fifty ended in another state."}, "notes": ["A learned potential took the relaxation's first steps, and DFT finished it. No distortion of lower symmetry was looked for, except any that an order of spins or orbitals brings, so the crystal may be unstable against one.", "The values with spin–orbit coupling rest on a further run, with no atom moved. All the others leave it out. In our tests on four compounds of Pb, formation energies lay 0.12 eV per atom below measured enthalpies on average without the coupling, and 0.03 below with it.", "The hull is built from a list of measured and predicted phases of these elements, in the same method. Most of those were relaxed by a learned potential and then loosely by DFT, which in a few left the potential's cell as it was.", "Without spin–orbit coupling, which lowers free atoms of Tl, Pb, Bi and Po, the cohesive energy is too high.", "A label such as O1 counts that element's sites, in the structure's order.", "Our list of phases has no other structure of this formula, so none was compared.", "With spin–orbit coupling a gap in r²SCAN is usually too narrow, so it needn't be nearer the real one than the gap without."], "structure": {"cell": {"a": 5.245, "b": 11.228, "c": 7.515, "beta": 113.67}, "sites": [["Bi", "4e", 0.0754, 0.0977, 0.1897], ["Mg", "4e", 0.4426, 0.084, 0.8141], ["P", "4e", 0.199, 0.6515, 0.9781], ["O", "4e", 0.1185, 0.1711, 0.6142], ["O", "4e", 0.2389, 0.025, 0.9846], ["O", "4e", 0.28, 0.5793, 0.1669], ["O", "4e", 0.2958, 0.5827, 0.838], ["O", "4e", 0.3304, 0.7233, 0.5178]], "relaxed_in": "r²SCAN", "before_relaxation": {"source": "a guess, made by putting other elements into another crystal's structure, and relaxing or resizing it with learned potentials", "space_group": "P2_1/c", "cell": {"a": 5.251, "b": 11.205, "c": 7.522, "beta": 113.48}, "sites": [["Bi", "4e", 0.0734, 0.0984, 0.1887], ["Mg", "4e", 0.4425, 0.083, 0.8135], ["P", "4e", 0.1994, 0.6517, 0.9776], ["O", "4e", 0.1176, 0.1713, 0.615], ["O", "4e", 0.2394, 0.0251, 0.9845], ["O", "4e", 0.2789, 0.5796, 0.1661], ["O", "4e", 0.2978, 0.583, 0.8386], ["O", "4e", 0.3298, 0.7225, 0.5173]]}}, "values": {"formation_energy_eV_per_atom": -2.369, "energy_above_hull_meV_per_atom": 0, "cohesive_energy_eV_per_atom": 5.07, "band_gap_eV": 4.54, "gap_is_direct": false, "least_direct_gap_eV": 4.62, "density_g_per_cm3": 5.64, "volume_Å3_per_atom": 12.67, "magnetic_order": "none", "formation_energy_with_spin_orbit_eV_per_atom": -2.311, "band_gap_with_spin_orbit_eV": 3.96, "least_direct_gap_with_spin_orbit_eV": 4.01, "dimensions_of_bonding": 3, "is_polar": false, "nearest_neighbours_Å": {"P–O": 1.54, "Mg–O": 2.01, "Bi–O": 2.14}, "neighbours": {"Bi": "6 O at 2.14 to 2.69 Å [1 more O at 3.12 Å]", "Mg": "6 O at 2.01 to 2.13 Å [MgO₆ octahedron, angles 80 to 101°]", "P": "4 O (3 at 1.54 and 1 at 1.55 Å)", "O1, O3 and O5": "1 P at 1.54 Å, 1 Mg at 2.01 to 2.13 Å and 1 Bi at 2.51 to 2.69 Å", "O2": "2 Mg at 2.08 and 2.13 Å and 2 Bi at 2.14 and 2.20 Å", "O4": "1 P at 1.55 Å, 1 Mg at 2.11 Å and 1 Bi at 2.38 Å"}, "shortest_distances_of_other_pairs_Å": {"Mg–Mg": 3.22, "Bi–Mg": 3.26, "Bi–Bi": 3.43}, "lowest_mixture_of_other_formulas": [{"formula": "Mg3(PO4)2", "space_group": "P2_1/c", "share_of_atoms": 0.464, "formation_energy_eV_per_atom": -2.855, "structure_is_from": "the Materials Project"}, {"formula": "Bi6MgO7(PO4)2", "space_group": "C2", "share_of_atoms": 0.429, "formation_energy_eV_per_atom": -1.86, "structure_is_by_analogy": true}, {"formula": "BiPO4", "space_group": "P2_1/c", "share_of_atoms": 0.107, "formation_energy_eV_per_atom": -2.089, "structure_is_from": "the Materials Project"}], "energy_above_that_mixture_meV_per_atom": -22}, "notes_on_the_results": {"notes": ["Through its 6 O, Bi shares edges with 1 Bi, 3 Mg and 1 P, and corners with 2 Mg and 2 P. Through its 6 O, Mg shares edges with 3 Bi and 1 Mg, and corners with 2 Bi and 4 P. Through its 4 O, P shares an edge with 1 Bi, and corners with 2 Bi and 4 Mg.", "The formation energy is relative to rhombohedral Bi, hcp Mg, black P (measured enthalpies usually start from red P or else from white P, which lies higher) and O₂ molecules.", "The relaxed crystal is itself among the listed phases, one built by analogy with a form of BiMnPO₅.", "No moments survive from a start with parallel spins.", "The band gap is indirect, from a point near k = (0.54, 0, −0.17) to Γ. The least direct gap lies at Γ. Here k is in the reciprocal axes of the conventional cell.", "Without spin–orbit coupling, a wide gap in r²SCAN of an oxide of Bi is typically within about 10% of the measured edge of absorption."]}, "run_times": {"relaxation_and_ground_state": ["The learned potential PET-MAD, first guess at the structure, which DFT may not use (32 atoms): 17 s on 4 vCPUs (AMD EPYC).", "r²SCAN single point, 2 runs (32 atoms): 13 s (24 k-points, spin-polarised) and 18 s (96 k-points) on 16 vCPUs (AMD EPYC).", "r²SCAN single point (32 atoms, 20 k-points): 14 s on 4 vCPUs (AMD EPYC).", "r²SCAN relaxation (32 atoms, 24 k-points, 6 steps): 16 s on 16 vCPUs (AMD EPYC).", "r²SCAN single point with band energies, 3 runs (32 atoms, 24 k-points): from 10 s (bands at 10 k-points) to 23 s (bands at 76 k-points) on 16 vCPUs (AMD EPYC), summing to 47 s.", "r²SCAN+SOC single point with band energies, 2 runs (32 atoms, 20 k-points): 30 s (with a search for the band edges over many further k-points) and 35 s (bands at 15 k-points) on 16 vCPUs (AMD EPYC).", "Together these used 44 vCPU-minutes."]}}